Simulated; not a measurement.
{"formula": "Ag3In", "space_group": "I4/mmm", "property": "orbital make-up of the electronic states", "method": {"name": "r²SCAN, with Löwdin's projections of the states", "program": "our DFT code", "known_error": "In our tests on 61 crystals, our DFT code and VASP agreed within 0.05 eV on a centre and 1 point on a share nine times in ten, but another choice of orbitals often changes a share by 10 to 60% of itself, and typically moves a centre by 0.1 eV, or by 0.3 for an early metal's d and 0.7 for a metal's p."}, "notes": ["Our DFT code projects the states on free atoms' orbitals, made orthogonal by Löwdin's method, and our own script averages over energy, so counts and shares are approximate.", "A shell's centre is the mean energy of the middle 80% of its filled states, over all its element's atoms, and its marks are the means around their 10% and 90% points. Its count includes its share of the bonds, so a formally empty shell has one too.", "Energies are from the Fermi level, and states are counted down to −12 eV, or −17 for In 5s and In 5p. A shell may have gaps between its marks, so its centre is a mean and needn't be a level. Weight in a distant band can pull a mark far out, and the centre too.", "Densities of states are of both spins, and are converged to about 5%, except beside narrow peaks and in dips. Those at the Fermi level are averaged over about 0.1 eV, so beside a steep edge they take in its tail.", "The rest of the states lies in shells that aren't named, such as most elements' outer s, or in no orbital, as between the atoms. Most metals' empty p shells aren't projected on, so their neighbours' counts and shares take in part of that weight.", "These states are calculated without spin–orbit coupling, which would split In 5p."], "caution": "The crystal's structure or ground state is in some doubt; see the notes after the results.", "structure": {"cell": {"a": 4.19, "c": 16.713}, "sites": [["Ag", "4c", 0, 0.5, 0], ["Ag", "4d", 0, 0.5, 0.25], ["Ag", "4e", 0, 0, 0.1236], ["In", "4e", 0, 0, 0.374]], "relaxed_in": "r²SCAN", "starting_structure": "a calculated one from the Alexandria database"}, "values": {"filled_shells": {"Ag 4d": {"electrons_per_atom": 9.8, "centre_eV": -5.13, "lower_mark_eV": -6.2, "upper_mark_eV": -4.0}, "In 5s": {"electrons_per_atom": 1.4, "centre_eV": -5.99, "lower_mark_eV": -8.4, "upper_mark_eV": -1.3}, "In 5p": {"electrons_per_atom": 2.6, "centre_eV": -3.33, "lower_mark_eV": -6.5, "upper_mark_eV": -0.5}}, "states_at_the_fermi_level_per_eV_per_atom": 0.27, "mean_states_per_eV_per_atom_in_ranges_from_the_fermi_level": {"−1.5 to 0 eV": 0.28, "−0.3 to 0 eV": 0.29, "0 to 0.3 eV": 0.27, "0 to 1.5 eV": 0.27}, "shares_at_the_fermi_level_percent": {"In 5p": 51, "Ag 4d": 12, "In 5s": 8, "the rest": 29}, "states_at_the_fermi_level_per_eV_per_atom_of_its_element": {"Ag 4d": 0.044, "In 5s": 0.086, "In 5p": 0.54}}, "ground_state": {"method": "r²SCAN", "program": "our DFT code", "energy_above_hull_meV_per_atom": 10, "magnetic_order": "none"}, "notes_on_the_results": {"notes": ["Within 1.5 eV of the Fermi level the density of states, per eV and atom and averaged over about 0.1 eV, is highest (0.31) at the lower end of that range. Within 1.5 eV of the Fermi level it is lowest (0.25) at +1.40 eV.", "The remaining notes are on the crystal's structure and ground state.", "The crystal lies 10 meV per atom above another structure of this formula, one built by analogy with a form of Au₃In, in space group Pmmn."]}, "run_times": {"this_property": ["Our DFT code, r²SCAN single point with density of states (8 atoms, 9×9×9 k-mesh, 16×16×16 k-mesh for the density of states): 11 s on 16 vCPUs (AMD EPYC)."]}}